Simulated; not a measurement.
{"formula": "C14H12N4O4", "space_group": "P-1", "property": "Bader charges", "method": {"name": "r²SCAN+rVV10, with Bader's analysis of the density", "program": "our DFT code", "known_error": "In our tests on over 100 crystals, our DFT code's and VASP's mean charges of an element differed by 0.01 e in the median, and by about 0.3 e at most, in perchlorates, where our DFT code's match a calculation with all the electrons."}, "notes": ["Sites are numbered by element in the order of the structure's list, and are given only where an element's atoms differ by 0.05 e or more.", "A Bader charge is not an oxidation state: in a salt it's usually smaller, and in an alloy it also counts how the atoms share the space.", "Our own script averages the atoms' charges, and gives any maximum of the density on a bond between two like atoms of a non-metal or metalloid to those atoms."], "caution": "The crystal's structure or ground state is in some doubt; see the notes after the results.", "values": {"mean_charges_e": {"C": 0.55, "H": 0.2, "O": -1.2, "N": -1.32}, "charges_of_unlike_sites_e": {"C1": 0.94, "C2": 1.08, "C3": 0.36, "C4": 0.91, "C5": 0.11, "C6": 0.48, "C7": 0.58, "C8": 0.29, "C9": 0.38, "C10": 0.13, "C11": 0.69, "C12": 0.4, "C13": 0.93, "C14": 0.47, "H1": 0.09, "H2": 0.16, "H3": 0.09, "H4": 0.11, "H5": 0.2, "H6": 0.11, "H7": 0.05, "H8": 0.64, "H9": 0.66, "H10": 0.19, "H11": 0.03, "H12": 0.03, "O1": -1.26, "O2": -1.12, "O3": -1.2, "O4": -1.24, "N1": -1.37, "N2": -1.31, "N3": -1.33, "N4": -1.28}, "mean_basin_volumes_Å3": {"C": 8.7, "H": 5.5, "O": 15.4, "N": 16.6}}, "structure": {"cell": {"a": 7.803, "b": 8.444, "c": 10.63, "alpha": 94.93, "beta": 104.65, "gamma": 103.64}, "sites": [["C", "2i", 0.0177, 0.2577, 0.3581], ["C", "2i", 0.0292, 0.8251, 0.3154], ["C", "2i", 0.0435, 0.2791, 0.4973], ["C", "2i", 0.1226, 0.3723, 0.1804], ["C", "2i", 0.1371, 0.3832, 0.3155], ["C", "2i", 0.1471, 0.2813, 0.7707], ["C", "2i", 0.1746, 0.4095, 0.5847], ["C", "2i", 0.1683, 0.9686, 0.1571], ["C", "2i", 0.2331, 0.9524, 0.5045], ["C", "2i", 0.268, 0.5185, 0.4046], ["C", "2i", 0.2882, 0.5339, 0.5395], ["C", "2i", 0.2893, 0.0162, 0.4042], ["C", "2i", 0.3814, 0.6385, 0.3547], ["C", "2i", 0.4113, 0.7232, 0.9608], ["H", "2i", 0.0732, 0.0424, 0.124], ["H", "2i", 0.1389, 0.3181, 0.8693], ["H", "2i", 0.1289, 0.8525, 0.0903], ["H", "2i", 0.2555, 0.2175, 0.7757], ["H", "2i", 0.2915, 0.9797, 0.6092], ["H", "2i", 0.3079, 0.0366, 0.1628], ["H", "2i", 0.279, 0.6422, 0.9601], ["H", "2i", 0.2851, 0.8222, 0.811], ["H", "2i", 0.3983, 0.684, 0.7113], ["H", "2i", 0.4073, 0.1137, 0.4054], ["H", "2i", 0.4558, 0.8225, 0.0448], ["H", "2i", 0.4874, 0.348, 0.0286], ["O", "2i", 0.1022, 0.864, 0.7207], ["O", "2i", 0.1949, 0.4302, 0.7161], ["O", "2i", 0.4014, 0.7894, 0.8408], ["O", "2i", 0.4154, 0.6606, 0.6207], ["N", "2i", 0.0693, 0.8325, 0.4468], ["N", "2i", 0.1118, 0.363, 0.069], ["N", "2i", 0.1628, 0.9341, 0.2881], ["N", "2i", 0.4705, 0.735, 0.3098]], "relaxed_in": "r²SCAN+rVV10", "starting_structure": "a measured one from the Crystallography Open Database"}, "ground_state": {"method": "r²SCAN+rVV10", "program": "our DFT code", "energy_above_hull_meV_per_atom": 306, "magnetic_order": "none"}, "notes_on_the_results": {"notes": ["The basins leave out 3% of the cell, where the density is under 0.001 electrons per bohr³.", "The remaining notes are on the crystal's structure and ground state.", "In our tests on crystals of molecules, so narrow a gap in r²SCAN+rVV10 was typically 25 to 40% narrower than HSE06's, which may itself be too narrow."]}, "run_times": {"this_property": ["Our DFT code, r²SCAN+rVV10 single point with Bader charges (68 atoms, 72 k-points): 94 s on 16 vCPUs (Intel Xeon)."]}}